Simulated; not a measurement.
{"material": "amorphous SiO₂/largely crystalline HfO₂ with an oxide layer of 50% Gd and 50% Ho", "family": "dipole layers between amorphous silica and largely crystalline hafnia", "design": {"dopant": "Ho", "codopant": "Gd", "share": 50}, "added_cations_1e14_per_cm2": {"Gd": 3.63, "Ho": 3.63}, "method": "Learned potentials made this structure. NEP89 quenched the two films, and PET-MAD relaxed them, and then, with every mass set to 25 u, melted the middle of the stack at 5000 K, held it at 3200 K for 4.5 ps, cooled it to 1400 K in 9 ps and then to 100 K, and relaxed it. r²SCAN in VASP at 420 eV (PAW, Γ point, dipole correction) then relaxed it for up to 12 steps, towards 0.12 eV/Å. Atoms tagged 0 stayed where the potentials put them, and those tagged 2 moved as one body. A threshold shift is the vacuum step of a blank, which is the same stack with a layer of HfO₂, less this stack's. The learned potential is poor for open 4f shells, so it melted Y in place of Gd, and only the DFT relaxation tells the two apart. There Gd is trivalent, with its 4f electrons held in the core, so their levels are left out of the gap. The learned potential is poor for open 4f shells, so it melted Y in place of Ho, and only the DFT relaxation tells the two apart. There Ho is trivalent, with its 4f electrons held in the core, so their levels are left out of the gap. Our DFT code has no PAW file of Eu, Gd or Yb with 4f in the core, so VASP calculated these cells. The undoped ones are our DFT code's.", "check_against_measurements": "This method missed its check: for six elements, differences between mean shifts were 0.32 V off, where 0.25 was allowed and predicting no change gives 0.44. That supports a large change's direction, and not its size. The other quantities are unchecked. Measured with Gd alone, in other stacks: about −0.35 V from a cap of unknown dose, though +0.11 V without the gate's silicon overlayer (Caraveo-Frescas et al., Applied Physics Letters, 2012). No measured shift was compared for Ho.", "limits": "There is no silicon channel, gate metal or fixed charge, and the layer was put at the interface by hand. The potentials have no explicit long-range electrostatics. PET-MAD's energies favour large dipoles more than r²SCAN's do, so it probably exaggerates differences between layers. The slab's free faces can set its gap. The melt's height is fixed by an assumed volume for each oxide, which the added thickness mostly repeats.", "note": "This is one small glass. Its step scatters from glass to glass by 0.6 to 1.2 V, depending on the layer, so only the mean of many is a prediction. A state's shares are of its weight inside VASP's PAW spheres, and another division would give other shares.", "caution": "Some of these results are doubtful; see the notes after them.", "zero_of_the_shifts": "The blank only adds HfO₂ to HfO₂, which should shift nothing, yet its vacuum step lies 0.26 ± 0.05 V from that of the stack with no layer, for an unknown cause. So the zero of these shifts is unsure by about that much, and those from the blank were mostly more negative than the measured ones.", "threshold_shift_of_all_cells_V": {"mean": -0.358, "standard_error": 0.07, "cells": 127, "mean_from_the_stack_with_no_layer": -0.099}, "r2SCAN": {"vacuum_step_hafnia_less_silica_eV": -0.951, "slab_gap_eV": 4.175, "highest_filled_state_shares": {"O": 0.93, "Si": 0.0, "Hf": 0.04, "Gd": 0.01, "Ho": 0.02}, "lowest_empty_state_shares": {"O": 0.21, "Si": 0.02, "Hf": 0.51, "Gd": 0.19, "Ho": 0.08}, "threshold_shift_V": -0.609, "largest_force_left_eV_per_angstrom": 0.263, "dopants": {"Gd": {"effective_coordination_number": 5.09, "oxygen_bond_angstrom": 2.262, "share_of_its_oxygens_on_Si": 0.24, "share_of_its_oxygens_on_Hf": 0.59}, "Ho": {"effective_coordination_number": 5.15, "oxygen_bond_angstrom": 2.24, "share_of_its_oxygens_on_Si": 0.55, "share_of_its_oxygens_on_Hf": 0.3}}, "Si_O_Si_bridges": 43, "oxygens_on_one_Si": 10, "O_O_bonds": 0}, "structure_from_the_learned_potentials": {"cell_angstrom": [10.5, 10.5, 29.0], "elements": "O O Si O O O O Si Si O O Si O O O Si O O Si Si Si O O Si O O O Si O O Si Si O O O O O Si Si O O O Si Si O O Si O O Si O O O O O O O O O Si O Si Si O O O O Si Si O O Si O Hf O Hf O Hf Hf O O Hf Hf O O O O Hf O O O O O O O Hf O Hf O Hf O Hf O O Hf O O Hf O O O Hf O Hf O O O O O Hf O O O Hf O O O O Hf Hf O Hf Hf Hf O O O Hf O O O O O Hf O Gd Gd Gd O Ho O Ho Ho O Ho O O O O O O O Gd O", "tags": "01110100010100111001001000001100110001001010111011101010000110101111011111221112112122221122211211111212211122222222111112111212122112122221122211111111111111111111", "positions_angstrom": [[2.293, 9.936, 7.081], [4.847, 1.668, 12.618], [6.111, 7.574, 13.305], [2.702, 5.305, 10.689], [10.026, 10.475, 7.286], [9.497, 5.736, 14.337], [7.614, 9.796, 5.977], [3.198, 8.731, 6.486], [0.568, 2.601, 8.554], [9.819, 0.995, 11.53], [9.346, 1.275, 5.189], [2.119, 10.468, 12.875], [1.461, 1.271, 8.562], [9.196, 4.045, 5.321], [2.563, 0.918, 11.645], [6.675, 6.418, 9.603], [6.877, 6.152, 12.995], [6.15, 9.936, 8.133], [1.002, 10.329, 7.98], [10.244, 4.765, 13.271], [3.392, 6.002, 7.363], [3.493, 7.612, 7.639], [6.573, 3.693, 12.09], [0.441, 7.893, 5.686], [5.853, 1.203, 6.171], [0.282, 7.858, 7.328], [1.754, 5.787, 7.429], [6.083, 5.442, 6.628], [7.124, 7.964, 9.773], [4.602, 0.5, 10.171], [0.398, 6.431, 8.138], [9.341, 2.633, 6.11], [7.757, 5.383, 10.387], [3.818, 2.966, 10.418], [2.081, 8.043, 5.414], [0.166, 2.857, 7.012], [4.703, 9.292, 6.005], [3.034, 4.139, 9.634], [6.062, 10.117, 6.516], [10.09, 9.16, 5.105], [2.222, 6.953, 14.458], [6.029, 2.026, 8.632], [2.955, 7.628, 13.217], [9.2, 10.286, 5.881], [0.58, 9.73, 9.534], [1.58, 3.709, 9.118], [10.384, 10.04, 11.002], [9.614, 5.577, 7.542], [7.164, 0.134, 10.372], [4.0, 1.581, 11.272], [9.709, 2.682, 9.375], [6.267, 6.156, 8.071], [4.53, 7.243, 13.111], [4.55, 5.86, 6.161], [8.26, 2.089, 17.946], [10.116, 6.56, 5.174], [7.469, 5.895, 5.855], [5.995, 3.833, 6.632], [8.076, 2.392, 7.089], [5.943, 0.517, 9.316], [5.519, 5.998, 10.71], [9.087, 5.544, 5.966], [6.645, 5.217, 11.665], [3.85, 4.76, 8.332], [6.659, 8.712, 12.244], [0.42, 5.649, 12.095], [2.218, 7.492, 11.782], [1.459, 6.257, 11.062], [6.465, 2.39, 7.114], [9.364, 3.632, 12.5], [0.594, 6.629, 9.71], [7.515, 9.067, 10.908], [6.347, 4.622, 20.156], [8.228, 0.748, 19.698], [4.658, 0.517, 21.886], [8.15, 1.778, 23.464], [3.172, 9.311, 13.423], [1.209, 6.04, 19.718], [2.917, 3.327, 18.69], [6.396, 2.93, 23.893], [2.92, 7.132, 19.998], [6.392, 8.572, 18.721], [9.896, 4.364, 22.362], [2.868, 1.866, 20.064], [4.658, 5.766, 21.88], [9.903, 0.488, 23.839], [1.147, 0.522, 21.881], [4.652, 7.026, 23.462], [6.448, 1.884, 19.727], [6.551, 3.816, 16.207], [9.906, 8.179, 23.892], [8.154, 8.494, 22.078], [4.655, 8.493, 22.073], [10.014, 0.631, 15.637], [9.852, 4.338, 16.576], [4.651, 1.778, 23.465], [6.483, 9.895, 20.257], [4.645, 6.013, 19.775], [6.373, 7.173, 20.177], [6.263, 3.424, 18.223], [9.796, 7.325, 16.468], [1.148, 1.779, 23.463], [0.888, 9.876, 18.176], [1.147, 3.246, 22.072], [1.15, 7.029, 23.458], [1.358, 7.337, 18.033], [4.893, 9.93, 18.223], [9.894, 3.477, 18.369], [6.407, 0.488, 23.836], [4.65, 3.24, 22.07], [2.9, 5.737, 23.824], [9.903, 9.616, 22.365], [8.146, 5.772, 21.881], [2.899, 4.359, 22.359], [8.148, 3.245, 22.074], [1.142, 5.77, 21.878], [5.831, 0.803, 15.483], [2.894, 4.616, 20.268], [8.117, 9.837, 18.089], [9.87, 8.351, 18.144], [9.939, 1.909, 19.845], [2.9, 8.176, 23.89], [4.508, 2.159, 18.103], [4.696, 0.8, 19.7], [2.937, 9.404, 16.512], [6.401, 5.737, 23.838], [9.886, 7.11, 19.721], [6.4, 8.178, 23.895], [2.981, 8.603, 18.414], [6.406, 9.612, 22.367], [8.158, 0.521, 21.883], [1.067, 0.688, 19.765], [8.072, 5.981, 19.792], [6.399, 4.363, 22.364], [1.34, 4.667, 18.2], [9.898, 2.93, 23.892], [2.9, 0.487, 23.832], [8.152, 7.026, 23.466], [2.899, 2.928, 23.89], [9.924, 4.626, 20.124], [9.852, 9.891, 20.23], [1.153, 8.496, 22.068], [9.897, 5.738, 23.834], [2.904, 9.612, 22.365], [0.778, 3.881, 14.172], [1.466, 0.549, 16.355], [6.108, 2.602, 14.151], [8.166, 5.623, 16.161], [4.716, 7.444, 18.202], [4.686, 9.59, 15.279], [0.834, 9.673, 12.293], [8.393, 2.58, 10.923], [10.197, 1.875, 13.726], [9.099, 9.025, 11.117], [0.853, 5.894, 15.858], [8.047, 4.633, 18.308], [7.839, 7.243, 18.095], [2.891, 9.854, 20.058], [1.299, 2.089, 17.99], [4.538, 4.652, 18.259], [1.798, 0.876, 14.164], [8.056, 1.843, 14.206], [7.973, 0.822, 16.175], [6.282, 8.108, 14.82]]}, "structure_after_r2SCAN": {"cell_angstrom": [10.5, 10.5, 29.0], "elements": "O O Si O O O O Si Si O O Si O O O Si O O Si Si Si O O Si O O O Si O O Si Si O O O O O Si Si O O O Si Si O O Si O O Si O O O O O O O O O Si O Si Si O O O O Si Si O O Si O Hf O Hf O Hf Hf O O Hf Hf O O O O Hf O O O O O O O Hf O Hf O Hf O Hf O O Hf O O Hf O O O Hf O Hf O O O O O Hf O O O Hf O O O O Hf Hf O Hf Hf Hf O O O Hf O O O O O Hf O Gd Gd Gd O Ho O Ho Ho O Ho O O O O O O O Gd O", "tags": "01110100010100111001001000001100110001001010111011101010000110101111011111221112112122221122211211111212211122222222111112111212122112122221122211111111111111111111", "positions_angstrom": [[2.293, 9.936, 7.081], [4.69, 1.602, 12.399], [6.255, 7.536, 13.371], [2.762, 5.224, 10.693], [10.026, 10.475, 7.286], [9.422, 5.726, 14.011], [7.614, 9.796, 5.977], [3.198, 8.731, 6.486], [0.568, 2.601, 8.554], [9.874, 0.905, 11.468], [9.346, 1.275, 5.189], [2.054, 10.396, 12.676], [1.461, 1.271, 8.562], [9.196, 4.045, 5.321], [2.449, 0.752, 11.373], [6.613, 6.477, 9.598], [6.815, 6.038, 13.004], [6.15, 9.936, 8.133], [1.002, 10.329, 7.98], [10.258, 4.786, 13.008], [3.392, 6.002, 7.363], [3.493, 7.612, 7.639], [6.622, 3.636, 11.871], [0.441, 7.893, 5.686], [5.853, 1.203, 6.171], [0.282, 7.858, 7.328], [1.754, 5.787, 7.429], [6.083, 5.442, 6.628], [6.936, 8.048, 9.757], [4.522, 0.38, 10.016], [0.398, 6.431, 8.138], [9.341, 2.633, 6.11], [7.776, 5.556, 10.37], [3.74, 2.842, 10.221], [2.081, 8.043, 5.414], [0.166, 2.857, 7.012], [4.703, 9.292, 6.005], [3.008, 4.103, 9.577], [6.062, 10.117, 6.516], [10.09, 9.16, 5.105], [2.196, 6.86, 14.306], [6.029, 2.026, 8.632], [2.997, 7.647, 13.19], [9.2, 10.286, 5.881], [0.602, 9.669, 9.473], [1.522, 3.761, 9.092], [10.38, 9.945, 10.918], [9.614, 5.577, 7.542], [7.101, 0.153, 10.414], [3.868, 1.464, 11.063], [9.69, 2.617, 9.357], [6.267, 6.156, 8.071], [4.626, 7.444, 13.399], [4.55, 5.86, 6.161], [8.11, 1.844, 17.424], [10.116, 6.56, 5.174], [7.469, 5.895, 5.855], [5.995, 3.833, 6.632], [8.076, 2.392, 7.089], [5.922, 0.512, 9.292], [5.488, 5.976, 10.709], [9.087, 5.544, 5.966], [6.674, 5.19, 11.587], [3.85, 4.76, 8.332], [6.762, 8.662, 12.294], [0.498, 5.767, 11.983], [2.488, 7.47, 11.667], [1.601, 6.293, 10.991], [6.465, 2.39, 7.114], [9.438, 3.643, 12.205], [0.72, 6.694, 9.672], [7.477, 9.072, 10.889], [6.174, 4.414, 19.678], [8.056, 0.551, 19.213], [4.497, 0.314, 21.375], [7.989, 1.576, 22.954], [3.1, 9.327, 13.371], [1.038, 5.806, 19.248], [2.756, 3.146, 18.212], [6.235, 2.727, 23.383], [2.758, 6.892, 19.538], [6.263, 8.345, 18.26], [9.735, 4.161, 21.852], [2.717, 1.649, 19.551], [4.496, 5.563, 21.37], [9.742, 0.285, 23.328], [0.985, 0.319, 21.37], [4.491, 6.823, 22.951], [6.287, 1.672, 19.212], [6.362, 3.713, 15.811], [9.744, 7.976, 23.381], [7.992, 8.292, 21.568], [4.494, 8.29, 21.562], [9.995, 0.555, 15.252], [9.652, 4.203, 16.142], [4.49, 1.576, 22.954], [6.301, 9.69, 19.763], [4.495, 5.816, 19.3], [6.214, 6.949, 19.7], [6.104, 3.242, 17.765], [9.657, 7.25, 16.085], [0.986, 1.576, 22.953], [0.761, 9.69, 17.776], [0.986, 3.043, 21.561], [0.988, 6.826, 22.948], [1.176, 7.149, 17.63], [4.899, 9.771, 17.624], [9.689, 3.257, 17.852], [6.245, 0.285, 23.326], [4.488, 3.037, 21.559], [2.738, 5.534, 23.313], [9.742, 9.413, 21.854], [7.984, 5.569, 21.371], [2.737, 4.156, 21.849], [7.986, 3.042, 21.563], [0.98, 5.567, 21.368], [5.754, 0.593, 15.063], [2.721, 4.396, 19.781], [8.003, 9.606, 17.666], [9.728, 8.194, 17.782], [9.742, 1.698, 19.381], [2.739, 7.974, 23.379], [4.32, 1.952, 17.602], [4.548, 0.585, 19.165], [2.816, 9.2, 16.174], [6.239, 5.534, 23.327], [9.727, 6.883, 19.287], [6.239, 7.975, 23.384], [2.774, 8.352, 18.008], [6.244, 9.409, 21.857], [7.997, 0.318, 21.372], [0.893, 0.544, 19.304], [7.922, 5.761, 19.314], [6.237, 4.16, 21.854], [1.225, 4.509, 17.677], [9.736, 2.727, 23.381], [2.739, 0.284, 23.321], [7.99, 6.823, 22.955], [2.738, 2.725, 23.379], [9.787, 4.403, 19.613], [9.686, 9.68, 19.742], [0.991, 8.293, 21.557], [9.735, 5.535, 23.323], [2.742, 9.409, 21.854], [0.781, 3.936, 13.954], [1.444, 0.402, 15.977], [6.01, 2.496, 13.883], [7.964, 5.606, 15.69], [4.55, 7.278, 17.754], [4.715, 9.33, 15.233], [0.818, 9.472, 12.172], [8.37, 2.388, 10.881], [10.187, 1.938, 13.536], [9.062, 8.979, 10.965], [0.722, 5.789, 15.583], [7.869, 4.405, 17.862], [7.706, 7.026, 17.671], [2.81, 9.654, 19.567], [1.093, 1.944, 17.584], [4.387, 4.45, 17.807], [1.709, 0.949, 13.832], [8.004, 1.682, 13.732], [7.914, 0.43, 15.66], [6.602, 7.987, 14.89]]}, "notes_on_the_results": {"known_limit": "Where our DFT code holds a lanthanide's 4f shell in the core, it uses pslibrary's PAW files with an added f projector. That projector was set by agreement with VASP, so a repeat in VASP isn't wholly independent. "}, "run_times": ["melt and quench of 2 cells with the learned potential PET-MAD, 64 runs (164 atoms): 2,110 to 5,670 s each on 4 vCPUs (AMD EPYC, Intel Xeon).", "r²SCAN relaxation in VASP, 128 runs (164 atoms): 1,532 to 10,243 s each on 16 vCPUs (AMD EPYC, Intel Xeon).", "HSE06 single point in VASP, 4 runs (164 atoms): 1,679 to 2,540 s each on 16 vCPUs (AMD EPYC, Intel Xeon)."]}